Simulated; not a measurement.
{"title": "The resistivity that dilute Ag adds to CoSi2", "method": "Plane-wave PAW DFT in our DFT code, at 570 eV with a Fermi–Dirac smearing of 0.1 eV. In a small cell of 81 sites, r²SCAN relaxed each defect from one or more shaken starts with no symmetry, and the lowest end was searched for lower electronic and magnetic states in each functional but LAK, which is run without spin, and only where r²SCAN finds no moment. A moment that gains under 0.01 eV is dropped. That form, and up to two within 0.2 eV of it, were then relaxed with their symmetry held in a large cell of 192 sites at the crystal's own lattice, which chose between them. The resistivity is that of a lone defect in the infinite metal, to all orders in the large cell's self-consistent potential (on 4×4×4 k-points), and is averaged over its equivalent sites and orientations. One at.% is one defect for each 100 of the crystal's atoms. Between the sites, a separate search in that small cell began from the host's own relaxed interstitials, with the guest in the place of a neighbouring host atom. Up to five of its lowest new ends were further starts, and were ranked in the large cell too. One is taken if it's lower by about 0.02 eV or more. PBEsol, RPBE and LAK take the same structure, scaled to their own volume of the crystal. It's the cold, dilute limit, with no phonons, clusters or Kondo effect, and with no spin–orbit coupling unless that is named.", "our tests": "In our r²SCAN tests on about ten symmetric defects in six good metals, a denser mesh or a smearing of 0.04 eV changed the resistivity by at most 2%, and a cell of half the size by at most 4% (or 5% for one very weak scatterer). On 28 impurities' places, about twice as many fresh starts of the same kinds found nothing lower by more than about 0.01 eV, but other kinds of start often did. The functionals' spread is no bound on the error. Every guest between the sites also had a separate search, which began with it in a host atom's place. That found a lower form for about one in twelve, all in compounds, and their records give that form or tell of it. About half of all the guests between the sites also had a wider search in VASP, which led to a form lower than ours for about 4% of them, so some of the rest probably have one too. Where H, B, C, N, O, F, P, S, Cl or Ar stands for a host atom, it was also searched from farther off that site. That found a lower form or pair at about one site in five, as their records say. Other guests had that search only in a few roomy hosts. About 600 of the searched sites also had a wider search in VASP, which led to a still lower form or pair at about 4% of them, so some of the rest probably have one too.", "lab check": "This method passed its lab check on elemental metals. The main method differed from the measured residual resistivities of 67 solutes and vacancies, in 12 elemental metals, by 30% on average, where our limit for passing is 35%. The 6 vacancies were off by a factor of 1.6 on average (5 too high), and the 12 solutes in cobalt by a factor of 1.6 on average (11 too low). The worst was a magnetic solute, too low by a factor of 4.9 in r²SCAN, but within a quarter in three other functionals. The main method differed from 6 less certain values, among them Ru's only two, by a factor of 2.3 on average. We found no measurement for Rh, Ir or a compound.", "host": {"formula": "CoSi2", "structure": "fluorite", "space group": "Fm-3m (225)", "a, b and c in r²SCAN, Å": [5.316, 5.316, 5.316]}, "defects": [{"defect": "Ag as an extra atom that has pushed Co off its site", "the added resistivity in the dilute limit, in µΩ·cm per at.%, as a mean over directions": {"r²SCAN": 16.0, "PBEsol": 15.6, "RPBE": 16.3, "LAK": 16.9}, "the methods' range, as % of their mean": 8, "that resistivity from the small cell, in r²SCAN": {"relaxed": 16.6}, "the relaxed defect, in r²SCAN": {"nearest atoms' distances from it, Å (and those of their sites in the perfect crystal)": ["4 Si at 2.50 (2.28)", "4 Si at 2.56 (2.32)", "1 Co at 2.62 (0.03)"], "largest move of a host atom, Å": 2.59, "its distance from the nearest site, which is Co's, Å": 0.03, "host atoms that moved over 1 Å": ["Co by 2.59 Å, to 2.26 Å from the nearest site, which is Si's"], "swelling of the crystal at a fixed number of sites, Å³, from the stress": 15.2, "Bader charge, e": -0.84, "host atoms' median Bader charges, e": {"Co": -1.17, "Si": 0.58}}, "search": {"starts": 2, "of which ended in this form": 1, "next lowest ends, in r²SCAN": [{"eV higher, in the large cell": 0.67, "nearest atoms": {"Si": 8, "Co": 6}, "shortest distance, Å": 2.53}]}, "doubts": ["Some of these results are doubtful; see the notes after them."], "notes_on_the_results": {"doubts": ["A host atom has moved 2.59 Å from its site, so the method is less reliable for it.", "In r²SCAN the pair of the guest and the pushed atom is hardly bound, if at all, as its energy is +0.13 eV against two separate defects, Ag on the Co site and an extra Co atom."]}}, {"defect": "Ag on the Co site", "the added resistivity in the dilute limit, in µΩ·cm per at.%, as a mean over directions": {"r²SCAN": 5.59, "PBEsol": 4.86, "RPBE": 5.43, "LAK": 6.79}, "the methods' range, as % of their mean": 34, "that resistivity from the small cell, in r²SCAN": {"relaxed": 5.89, "with the host's atoms left on their sites": 1.85}, "the relaxed defect, in r²SCAN": {"nearest atoms' distances from it, Å (and those of their sites in the perfect crystal)": ["8 Si at 2.50 (2.30)"], "largest move of a host atom, Å": 0.2, "swelling of the crystal at a fixed number of sites, Å³, from the stress": 12.1, "Bader charge, e": -0.96, "host atoms' median Bader charges, e": {"Co": -1.17, "Si": 0.58}}, "search": {"starts": 1}}, {"defect": "Ag on the Si site", "the added resistivity in the dilute limit, in µΩ·cm per at.%, as a mean over directions": {"r²SCAN": 19.2, "PBEsol": 18.2, "RPBE": 18.5, "LAK": 20.1}, "the methods' range, as % of their mean": 10, "that resistivity from the small cell, in r²SCAN": {"relaxed": 19.3, "with the host's atoms left on their sites": 20.9}, "the relaxed defect, in r²SCAN": {"nearest atoms' distances from it, Å (and those of their sites in the perfect crystal)": ["4 Co at 2.41 (2.30)", "6 Si at 2.72 (2.66)"], "largest move of a host atom, Å": 0.11, "swelling of the crystal at a fixed number of sites, Å³, from the stress": 8.0, "Bader charge, e": -0.12, "host atoms' median Bader charges, e": {"Co": -1.16, "Si": 0.58}}, "search": {"starts": 1}}], "where it sits": {"about": "Each place's energy over the lowest one's, in eV, with any host atom that it replaces returned to the crystal. Vibrations are left out, and this doesn't say how much dissolves. The energies depend on the host's chemical potentials, and are given at the two outer bounds, where one of its own point defects costs nothing. A compound that forms a second phase first can stop an eV or more short of either. A functional is left out if those defects lack it, or if in it they would form by themselves. A place that is lowest at both bounds is lowest at any composition, and otherwise these don't settle it.", "at the bound that is rich in Co": {"as an extra atom that has pushed Co off its site": {"r²SCAN": 0.13, "PBEsol": 0.11, "RPBE": 0.09}, "on the Co site": {"r²SCAN": 0.0, "PBEsol": 0.0, "RPBE": 0.01}, "on the Si site": {"r²SCAN": 0.24, "PBEsol": 0.36, "RPBE": 0.0}}, "at the bound that is rich in Si": {"as an extra atom that has pushed Co off its site": {"r²SCAN": 1.07, "PBEsol": 0.97, "RPBE": 0.99}, "on the Co site": {"r²SCAN": 0.0, "PBEsol": 0.0, "RPBE": 0.0}, "on the Si site": {"r²SCAN": 1.65, "PBEsol": 1.64, "RPBE": 1.35}}, "halfway between those": {"as an extra atom that has pushed Co off its site": {"r²SCAN": 0.6, "PBEsol": 0.54, "RPBE": 0.53}, "on the Co site": {"r²SCAN": 0.0, "PBEsol": 0.0, "RPBE": 0.0}, "on the Si site": {"r²SCAN": 0.95, "PBEsol": 1.0, "RPBE": 0.67}}}, "series": ["The resistivity of Ag between the sites in conductors for wiring", "The resistivity of foreign atoms between the sites of CoSi2", "The resistivity of Ag in place of an atom in conductors for wiring", "The resistivity of foreign atoms on the Co site of CoSi2", "The resistivity of foreign atoms on the Si site of CoSi2"], "structures, in r²SCAN": {"crystal": {"primitive vectors, Å": [[0.0, 2.658, 2.658], [2.658, 0.0, 2.658], [2.658, 2.658, 0.0]], "atoms, Å": ["Co 0 0 0", "Si 1.329 1.329 1.329", "Si 3.987 3.987 3.987"], "supercell, in primitive vectors": [[4, 0, 0], [0, 4, 0], [0, 0, 4]]}, "Ag as an extra atom that has pushed Co off its site": {"place in the crystal, Å": [2.658, 2.658, -0.031], "nearest atoms, from there": ["Ag 0 0 0", "Si -1.448 1.448 -1.429", "Si 1.448 -1.448 -1.429", "Si -1.448 -1.448 -1.429", "Si 1.448 1.448 -1.429", "Si -1.496 -1.496 1.448", "Si 1.496 1.496 1.448", "Si -1.496 1.496 1.448", "Si 1.496 -1.496 1.448", "Co 0 0 2.618", "Co 0 -2.598 2.718", "Co 2.598 0 2.718", "Co -2.598 0 2.718", "Co 0 2.598 2.718", "Co -2.671 0 -2.651", "Co 0 2.671 -2.651", "Co 0 -2.671 -2.651", "Co 2.671 0 -2.651", "Co -2.676 -2.676 0.014", "Co 2.676 2.676 0.014", "Co -2.676 2.676 0.014", "Co 2.676 -2.676 0.014", "Si 1.332 -1.332 -3.993", "Si -1.332 1.332 -3.993", "Si -1.332 -1.332 -3.993", "Si 1.332 1.332 -3.993"]}, "Ag on the Co site": {"place in the crystal, Å": [0.0, 0.0, 0.0], "nearest atoms, from there": ["Ag 0 0 0", "Si 1.446 1.446 1.446", "Si -1.446 -1.446 1.446", "Si -1.446 1.446 -1.446", "Si -1.446 1.446 1.446", "Si 1.446 -1.446 -1.446", "Si 1.446 -1.446 1.446", "Si 1.446 1.446 -1.446", "Si -1.446 -1.446 -1.446", "Co 2.671 2.671 0", "Co -2.671 -2.671 0", "Co 2.671 0 2.671", "Co 0 -2.671 2.671", "Co -2.671 0 -2.671", "Co 0 2.671 -2.671", "Co 0 2.671 2.671", "Co -2.671 0 2.671", "Co -2.671 2.671 0", "Co 0 -2.671 -2.671", "Co 2.671 0 -2.671", "Co 2.671 -2.671 0"]}, "Ag on the Si site": {"place in the crystal, Å": [1.329, 1.329, 1.329], "nearest atoms, from there": ["Ag 0 0 0", "Co -1.391 -1.391 -1.391", "Co 1.391 1.391 -1.391", "Co 1.391 -1.391 1.391", "Co -1.391 1.391 1.391", "Si 0 0 2.715", "Si 0 2.715 0", "Si -2.715 0 0", "Si 2.715 0 0", "Si 0 -2.715 0", "Si 0 0 -2.715", "Si 2.677 2.677 0.004", "Si -2.677 -2.677 0.004", "Si 2.677 0.004 2.677", "Si -0.004 -2.677 2.677", "Si -2.677 0.004 -2.677", "Si -0.004 2.677 -2.677", "Si 0.004 2.677 2.677", "Si -2.677 -0.004 2.677", "Si -2.677 2.677 -0.004", "Si 0.004 -2.677 -2.677", "Si 2.677 -0.004 -2.677", "Si 2.677 -2.677 -0.004"]}}, "run_times": ["r²SCAN relaxation of the perfect crystal in our DFT code (3 atoms): 4 s on 8 vCPUs (AMD EPYC).", "r²SCAN relaxations from several starts, without symmetry, in our DFT code, 4 runs (81 to 82 atoms): 432 to 1,096 s each on 16 vCPUs (AMD EPYC, Intel Xeon, Intel Xeon 6975P-C).", "r²SCAN relaxation in our DFT code, 4 runs (192 to 193 atoms): 73 to 212 s each on 16 vCPUs (AMD EPYC, Intel Xeon 6975P-C).", "r²SCAN search for lower electronic states in our DFT code, 3 runs (81 to 82 atoms): 287 to 528 s each on 16 vCPUs (AMD EPYC, Intel Xeon 6975P-C).", "PBEsol stresses of the perfect crystal, for its volume, in our DFT code (3 atoms): 7 s on 8 vCPUs (AMD EPYC).", "PBEsol search for lower electronic states in our DFT code, 3 runs (81 to 82 atoms): 89 to 366 s each on 16 vCPUs (AMD EPYC, Intel Xeon, Intel Xeon 6975P-C).", "RPBE stresses of the perfect crystal, for its volume, in our DFT code (3 atoms): 8 s on 8 vCPUs (AMD EPYC).", "RPBE search for lower electronic states in our DFT code, 3 runs (81 to 82 atoms): 108 to 239 s each on 16 vCPUs (AMD EPYC, AMD EPYC 9755, Intel Xeon).", "r²SCAN residual resistivity in our DFT code, 8 runs (81 to 193 atoms): 42 to 611 s each on 16 vCPUs (AMD EPYC, AMD EPYC 9755, Intel Xeon, Intel Xeon 6975P-C).", "PBEsol residual resistivity in our DFT code, 3 runs (192 to 193 atoms): 145 to 380 s each on 16 vCPUs (AMD EPYC, Intel Xeon).", "RPBE residual resistivity in our DFT code, 3 runs (192 to 193 atoms): 134 to 394 s each on 16 vCPUs (AMD EPYC, Intel Xeon).", "LAK stresses of the perfect crystal, for its volume, in our DFT code (3 atoms): 12 s on 8 vCPUs (AMD EPYC).", "LAK residual resistivity in our DFT code, 3 runs (192 to 193 atoms): 275 to 397 s each on 16 vCPUs (AMD EPYC, Intel Xeon, Intel Xeon 6975P-C).", "r²SCAN single point on the perfect supercell in our DFT code, 2 runs (81 to 192 atoms): 10 to 18 s each on 16 vCPUs (AMD EPYC).", "PBEsol single point on the perfect supercell in our DFT code (192 atoms): 19 s on 16 vCPUs (AMD EPYC).", "RPBE single point on the perfect supercell in our DFT code (192 atoms): 17 s on 16 vCPUs (AMD EPYC).", "r²SCAN stresses of the perfect crystal, for its volume, in our DFT code (3 atoms): 13 s on 8 vCPUs (AMD EPYC)."]}